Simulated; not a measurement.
{"formula": "Ca2YbCu2O4Br2", "space_group": "I4/mmm", "property": "electric field gradients and quadrupole couplings", "method": {"name": "r²SCAN+U+rVV10 (U = 3 eV on Cu)", "program": "dft", "known_error": "In our tests on 74 crystals, none a known magnet or with a U, 83 quadrupole couplings lay typically 10% from the measured ones, but small ones can be far off, and in four salts with nearly degenerate d orbitals Fe's Mössbauer splittings were mostly 1.6 to 3 times too large."}, "notes": ["The gradients are for atoms at rest. Vzz is the tensor's principal value of largest size. A coupling is the size of eQVzz/h, for the isotope's tabulated quadrupole moment Q (Stone, IAEA, INDC(NDS)-0833, 2021).", "Spin–orbit coupling is left out, which can move the gradients at and beside Yb. In our tests it moved some heavy elements' by next to nothing, and Bi's in Bi₂Se₃ by over half.", "The gradients are those of the magnetic state, whose order, uneven filling of the orbitals or slight distortion can give a site a gradient or an asymmetry that the structure's symmetry forbids. Where it makes a site's atoms differ, the largest is given. An NQR line leaves out the hyperfine field of that order, which would split it.", "The remaining notes are on the crystal's structure and ground state.", "r²SCAN binds trivalent Yb too weakly, by about 0.6 eV for each Yb atom beyond its usual error, and divalent YbCl₂ by 0.4, in our tests against measurement. It also puts Yb's filled 4f levels too high, which narrows the gap of a compound of divalent Yb or closes it.", "r²SCAN+U+rVV10 can choose the wrong magnetic order, or give one to a crystal that really has none."], "caution": "Some of these results are doubtful; see the notes after them.", "structure": {"cell": {"a": 3.882, "c": 22.934}, "sites": [["Ca", "4e", 0, 0, 0.1338], ["Yb", "2a", 0, 0, 0], ["Cu", "4e", 0, 0, 0.4362], ["O", "8g", 0, 0.5, 0.065], ["Br", "4e", 0, 0, 0.3068]], "relaxed_in": "r²SCAN+U+rVV10 (U = 3 eV on Cu)", "starting_structure": "a calculated one from the Open Quantum Materials Database"}, "values": {"sites": {"Ca": {"Vzz_1e21_V_per_m2": 0.94, "asymmetry": 0.02, "isotope": "43Ca", "quadrupole_coupling_size_MHz": 0.926, "highest_NQR_line_MHz": 0.198}, "Yb": {"Vzz_1e21_V_per_m2": null}, "Cu": {"Vzz_1e21_V_per_m2": 3.24, "asymmetry": 0.02, "Vzz_axis": "along c", "isotope": "63Cu", "quadrupole_coupling_size_MHz": 17.2, "highest_NQR_line_MHz": 8.61}, "O": {"Vzz_1e21_V_per_m2": 7.26, "asymmetry": 0.17, "isotope": "17O", "quadrupole_coupling_size_MHz": 4.49, "highest_NQR_line_MHz": 1.34}, "Br": {"Vzz_1e21_V_per_m2": -2.54, "asymmetry": 0.03, "isotope": "79Br", "quadrupole_coupling_size_MHz": 19.0, "highest_NQR_line_MHz": 9.48}}}, "ground_state": {"method": "r²SCAN+U+rVV10", "program": "dft", "energy_above_hull_meV_per_atom": 79, "magnetic_order": "antiferromagnetic"}, "notes_on_the_results": {"notes": ["In 10²¹ V/m², Vzz comes out as +1.04 (asymmetry 0.42) at Yb. That isn't given as a value, since the f shell may be partly filled, and this calculation can't be relied on for which of its orbitals are filled.", "By Löwdin's projections, Cu's d orbitals hold 9.50 electrons, and dxy + dx²−y² − (dxz + dyz)/2 − dz² is −0.32, with z along the axis of Vzz. These counts move charge from anions to cations, so they compare only between sites with like neighbours, and to about 0.03 electron. A positive imbalance makes Vzz more positive, but uneven p orbitals, which aren't counted, often outweigh it.", "At Ca, O and Br, a coarser mesh of k-points may change the gradient by up to a quarter, or by 0.04 × 10²¹ V/m² where it is small.", "The remaining notes are on the crystal's structure and ground state.", "The electrons with a U may settle in several states, and this is the lowest that a search found in this cell.", "The crystal comes out as a metal with its U, which suits insulators: a U favours moments, and an order of charges or orbitals that would open a gap can be missed."]}, "run_times": {"this_property": ["r²SCAN+U+rVV10 single point with electric field gradients, 2 runs (22 atoms, spin-polarised): 3.7 min (320 k-points) and 4.8 min (576 k-points) on 16 vCPUs (Intel Xeon).", "r²SCAN+U+rVV10 single point (22 atoms, 315 k-points, spin-polarised): 2.4 min on 16 vCPUs (AMD EPYC).", "Together these used 2.9 vCPU-hours."]}}